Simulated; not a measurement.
{"formula": "Tl3AuO6", "space_group": "P-1", "property": "relaxed structure and formation energy", "method": {"name": "r²SCAN", "program": "our DFT code", "known_error": "On oxides and halides in our tests, it missed measured formation enthalpies by 0.07 eV per atom and volumes by 1% on average. Its competing phases and elements may have used any of our builds. Put on one zero, their energies agreed within 0.13 meV per atom in nine of ten, but about one magnetic run in fifty ended in another state."}, "notes": ["A learned potential took the relaxation's first steps, and DFT finished it. No distortion of lower symmetry was looked for, except any that an order of spins or orbitals brings, so the crystal may be unstable against one.", "The values with spin–orbit coupling rest on a further run, with no atom moved. All the others leave it out. In our tests on six compounds, our DFT code and VASP differed by 0.01 eV per atom on average in the coupling's effect on the formation energy.", "The hull is built from a list of measured and predicted phases of these elements, in the same method. Most of those were relaxed by a learned potential and then loosely by DFT, which in a few left the potential's cell as it was.", "In our tests the cohesive energies of 22 transition metals missed by 0.4 eV per atom on average, and a compound carries its elements' errors in proportion.", "Without spin–orbit coupling, which lowers free atoms of Tl, Pb, Bi and Po, the cohesive energy is too high.", "A label such as Tl1 counts that element's sites, in the structure's order.", "The formation energy is relative to hcp Tl, fcc Au and O₂ molecules.", "Our list of phases has no other structure of this formula, so none was compared."], "caution": "Some of these results are doubtful; see the notes after them.", "values": {"formation_energy_eV_per_atom": -0.622, "energy_above_hull_meV_per_atom": 24, "cohesive_energy_eV_per_atom": 3.29, "band_gap_eV": 0.0, "states_at_fermi_level_per_eV_per_atom": 0.019, "unenhanced_sommerfeld_coefficient_mJ_per_K2_per_mol_of_atoms": 0.05, "density_g_per_cm3": 10.97, "volume_Å3_per_atom": 13.72, "magnetic_order": "none", "formation_energy_with_spin_orbit_eV_per_atom": -0.6, "band_gap_with_spin_orbit_eV": 0.0, "states_at_fermi_level_with_spin_orbit_per_eV_per_atom": 0.02, "dimensions_of_bonding": 3, "is_polar": false, "nearest_neighbours_Å": {"Au–O": 1.99, "Tl–O": 2.18}, "neighbours": {"Tl1": "6 O (2 at 2.24, 2 at 2.27 and 2 at 2.29 Å) [TlO₆ octahedron, angles 79 to 101°]", "Tl2": "7 O at 2.18 to 2.49 Å", "Au": "4 O (2 at 1.99 and 2 at 2.00 Å) [AuO₄ square, angles 84 to 96°]", "O1": "1 Au at 1.99 Å and 3 Tl (1 at 2.24, 1 at 2.31 and 1 at 2.43 Å)", "O2": "1 Au at 2.00 Å and 3 Tl (1 at 2.34, 1 at 2.37 and 1 at 2.39 Å)", "O3": "4 Tl at 2.18 to 2.49 Å"}, "shortest_distances_of_other_pairs_Å": {"Tl–Au": 3.25, "Tl–Tl": 3.53, "Au–Au": 3.53}, "lowest_mixture_of_other_formulas": [{"formula": "Tl2O3", "space_group": "Ia-3", "share_of_atoms": 0.667, "formation_energy_eV_per_atom": -0.783, "structure_is_from": "the Materials Project"}, {"formula": "TlAu3O6", "space_group": "C2/m", "share_of_atoms": 0.333, "formation_energy_eV_per_atom": -0.372, "structure_is_by_analogy": true}], "energy_above_that_mixture_meV_per_atom": 24}, "structure": {"cell": {"a": 3.526, "b": 5.57, "c": 7.13, "alpha": 89.91, "beta": 101.6, "gamma": 90.67}, "sites": [["Tl", "1a", 0, 0, 0], ["Tl", "2i", 0.3749, 0.475, 0.7321], ["Au", "1b", 0, 0, 0.5], ["O", "2i", 0.1127, 0.8083, 0.282], ["O", "2i", 0.186, 0.3152, 0.4161], ["O", "2i", 0.4752, 0.7451, 0.9582]], "relaxed_in": "r²SCAN", "before_relaxation": {"source": "a calculated one, made by putting other elements into a structure from the Materials Project or the Crystallography Open Database and relaxing it with the learned potential PET-OMat", "space_group": "P-1", "cell": {"a": 3.628, "b": 5.668, "c": 7.183, "alpha": 90.18, "beta": 101.62, "gamma": 91.04}, "sites": [["Tl", "1a", 0, 0, 0], ["Tl", "2i", 0.3695, 0.4757, 0.7315], ["Au", "1b", 0, 0, 0.5], ["O", "2i", 0.1083, 0.8117, 0.2805], ["O", "2i", 0.1902, 0.314, 0.4219], ["O", "2i", 0.4713, 0.7449, 0.9573]]}}, "notes_on_the_results": {"notes": ["The states at the Fermi level are averaged over about 0.1 eV. The mesh of k-points doesn't resolve so few, so they and the Sommerfeld coefficient are only rough.", "Through its 6 O, Tl1 shares edges with 6 Tl, and corners with 4 Tl (Tl–O–Tl 121 to 122°) and 2 Au. Through its 7 O, Tl2 shares edges with 7 Tl and 1 Au, and corners with 2 Tl and 3 Au. Through its 4 O, Au shares edges with 2 Tl, and corners with 8 Tl.", "No lower state came from starting with parallel or opposed spins.", "It has no gap, as the valence and conduction bands overlap, by at least 0.08 eV.", "With spin–orbit coupling it has no gap, as the valence and conduction bands overlap by at least 0.07 eV. Without it there is none, as they overlap by at least 0.08 eV. The two overlaps come from different k-points, so a change in them needn't all be the coupling's.", "Its bands, in r²SCAN, touch or overlap only slightly, and that functional can close a real gap."]}, "run_times": {"relaxation_and_ground_state": ["The learned potential PET-MAD, first guess at the structure, which DFT may not use (10 atoms): 21 s on 4 vCPUs (AMD EPYC).", "Our DFT code, r²SCAN single point, 10 runs: from 8 s (10 atoms, 128 k-points, light settings) to 43 s (10 atoms, 700 k-points) on 4 vCPUs (Intel Xeon), summing to 4.0 min.", "Our DFT code, r²SCAN relaxation (10 atoms, 288 k-points, 6 steps): 30 s on 4 vCPUs (AMD EPYC 9R45).", "Our DFT code, r²SCAN single point with band energies, 2 runs (10 atoms, 352 k-points): 6 s (bands at 14 k-points) and 13 s (bands at 772 k-points) on 16 vCPUs (AMD EPYC).", "Our DFT code, r²SCAN single point with density of states (10 atoms, 128 k-points, 1,024-point k-mesh for the density of states): 7 s on 16 vCPUs (AMD EPYC).", "Our DFT code, r²SCAN+SOC single point with density of states (10 atoms, 128 k-points, 1,024-point k-mesh for the density of states): 23 s on 16 vCPUs (AMD EPYC).", "Our DFT code, r²SCAN+SOC single point with band energies (10 atoms, 128 k-points, bands at 13 k-points): 14 s on 16 vCPUs (Intel Xeon).", "Together these used 36 vCPU-minutes."]}}